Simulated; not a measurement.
{"formula": "Mg8Ag6Zn", "space_group": "R-3", "property": "plasma frequency and Fermi velocity", "method": {"name": "r²SCAN", "program": "The DFT code and BoltzTraP2 26.3.1", "known_error": "In our tests on 28 metals, its plasma frequencies missed the measured ones by 13% in the median and were mostly too high, most of all in the magnets Fe and FeSn, at 1.7 and 2.6 times the measured."}, "notes": ["BoltzTraP2 interpolated the bands from 7790 irreducible k-points. The sums over the Fermi surface are at 300 K, without spin–orbit coupling. The plasma frequency is Drude's, unscreened. All electrons are taken to have one mean free path λ, which isn't calculated. Correlations that make electrons heavier are left out."], "structure": {"cell": {"a": 7.878, "c": 17.033}, "sites": [["Mg", "6c", 0, 0, 0.3344], ["Mg", "18f", 0.0016, 0.3393, 0.8828], ["Ag", "18f", 0.0001, 0.6757, 0.951], ["Zn", "3a", 0, 0, 0]], "relaxed_in": "r²SCAN", "starting_structure": "a calculated one from the Alexandria database"}, "values": {"plasma_frequency_eV": 6.16, "rms_fermi_velocity_1e5_m_per_s": 8.38, "resistivity_times_mean_free_path_1e-16_ohm_m2": 11.6, "lowest_plasma_frequency_eV": 6.01, "highest_plasma_frequency_eV": 6.24, "resistivity_times_mean_free_path_along_best_axis_1e-16_ohm_m2": 11.6, "resistivity_times_mean_free_path_along_worst_axis_1e-16_ohm_m2": 11.6}, "ground_state": {"method": "r²SCAN", "program": "dft", "energy_above_hull_meV_per_atom": 97, "magnetic_order": "none"}, "notes_on_the_results": {"notes": ["The plasma frequency is 6.24 eV in the ab plane and 6.01 along c, with a root mean square of 6.16. On their own k-mesh, these sums have 0.42 states per eV and atom at the Fermi level."]}, "run_times": {"this_property": ["r²SCAN single point with band energies, 21 runs (15 atoms, 162 k-points): from 10 s (bands at 56 k-points) to 2.2 min (bands at 871 k-points) on 16 vCPUs (Intel Xeon), summing to 21 min.", "BoltzTraP2, band interpolation and Boltzmann transport, 5 runs (15 atoms): from 6 s (7 bands, 56 irreducible k-points) to 36 s (7 bands, 2,613 irreducible k-points) on 4 vCPUs, summing to 74 s.", "BoltzTraP2, band interpolation and Boltzmann transport (15 atoms, 7 bands, 7,790 irreducible k-points): 4.3 min on 32 vCPUs (AMD EPYC).", "Together these used 7.9 vCPU-hours."]}}